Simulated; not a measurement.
{"step": "Al(N(CH3)2)(dmap)* → Al(dmap)* + N(CH3)2*", "abbreviations": {"dmap": "1-dimethylamino-2-propoxide, C5H12NO"}, "face": "θ-CuAl₂(101)", "about": "Part of a network of reactions for the thermal atomic layer deposition of CuAl2 on itself. The slab was cut from the crystal at rev-vdW-DF2's lattice (a = 6.044, c = 4.870 Å), and is 6.3 Å thick, with its lowest 42% of atoms held and Al and Cu outermost. In rev-vdW-DF2 its surface energy is 20% above that of the lowest face that was tried, (001), at chemical potentials midway between those of the film's equilibria with its two neighbouring solids. In rev-vdW-DF2's tests of this slab with Cl, CO and an adatom, a finer k-mesh than the energies' moved an energy of adsorption by up to 0.03 eV (2.5%), a wider cell (where the site was the same) by 0.01 eV (1.1%), and more held layers by 0.11 eV (10.4%), where the percentages are of those energies' mean size. By rev-vdW-DF2's static energies this ending would take up more Al even at the film's Al-poor limit, so a lone fragment here binds to a face that would probably be partly covered. The film is taken to be this form of the crystal, though it may grow in another, or be amorphous.", "method": "Plane-wave PAW DFT in our DFT code. rev-vdW-DF2 made the structures and vibrations, from starts that learned potentials proposed, and r²SCAN+rVV10, optB88-vdW and RPBE are single points on those structures. optB88-vdW is close kin to rev-vdW-DF2, so their agreement shows little, and RPBE has no dispersion, so it binds large fragments too weakly. A star marks what is adsorbed. Each fragment is alone in its cell on a clean face, where a film that grows is crowded and rough. Energies are electronic, with no zero-point energy unless they say so. The slab is Al64Cu32, with its lowest 40 atoms held, in a cell of 1.88 nm² by 25 Å, with a dipole correction. Its k-mesh is 2×2 shifted for structures and 2×2 shifted for energies, which are extrapolated from a Gaussian smearing of 0.2 eV. Each energy had a search for lower electronic states. rev-vdW-DF2's also tested for a magnet, and the other methods have spin only where it found one. Wavenumbers are with the slab held still, so by the reduced mass the stretch of a bond to one of its atoms is too low, by up to about half where that atom is much the lighter. Reactants and products are each at their lowest found, and apart, from runs that aren't among those timed here. Atoms count as bonded within 1.22 times the sum of their covalent radii plus 0.1 Å, and hollows of different stacking aren't told apart.", "search": "The learned potential PET-MAD began 18 scans and 40 guesses with the bonds half made, and refined the lowest, which it also tried at 24 other places. Another learned potential climbed from 32 copies of the lowest tops. DFT tried 4 of the lowest paths, and a lower one may exist. Moves between sites and conformers are taken to be faster than the step. One calculator jumped between all these structures, which is the likely cause of any warning on its trajectory's energy.", "known_errors": ["Against 15 barriers of small molecules on Ru, Rh, Ir and NiAl, derived from measurements (three are those of functionals that match molecular beams, one of them RPBE), the mean absolute error was 0.41 eV (46% of the mean size) in rev-vdW-DF2, 0.50 (55%) in r²SCAN+rVV10, 0.35 (39%) in optB88-vdW and 0.16 (18%) in RPBE. On average rev-vdW-DF2 put the 7 from the gas 0.56 eV (77%) too low, the 5 splittings on the surface 0.29 eV (31%) too low and the 3 recombinations 0.28 eV (22%) too high. In rev-vdW-DF2, 29 differences between them of over 0.2 eV (0.87 on average) were 58% off, and 86% had the right sign. So rev-vdW-DF2 missed our pass mark (0.2 eV and 25%, with differences under 50% off and 85% right in sign). RPBE met it. Trends between faces are barely tested. No measured case had a halogen, a precursor or a large ligand, or was on Mo or a silicide.", "In all 26 whole reactions that were checked against tabulated enthalpies (of metal halides, carbonyls and RuO₄), all four methods put the way from the gaseous precursor to the film too far uphill, by a mean 1.6 to 1.9 eV a molecule (47% to 57% of the mean size). Their spread doesn't show this error, and how it's shared among the steps is unknown.", "A random 162 steps were searched again on PET-MAD alone, about three times as hard and from another seed. In rev-vdW-DF2 its top was over 0.1 eV lower (about 14% of a typical barrier) in 24, and that much higher in 11. Only 10 of the lower ones were converged saddles that lead to the products, and those were at most 0.5 eV lower.", "As a test of the program alone, VASP made r²SCAN+rVV10 single points on the same structures for 1099 steps of smaller fragments without spin. Its barriers differed from our DFT code's by a mean 0.004 eV (0.6% of their mean size), and by at most 0.03."], "outcome": "The top is a saddle that was converged on DFT's forces, with a negative curvature along its mode. DFT relaxations from its two sides gave the structures before and after it. Those could stop at 0.05 eV/Å, so either may be a shelf and no true minimum.", "top_above_the_reactants_eV": {"rev-vdW-DF2": 0.92, "r²SCAN+rVV10": 0.88, "optB88-vdW": 0.88, "RPBE": 0.57, "range": "0.35 eV, 43% of their mean size (0.04 eV without RPBE)"}, "reaction_energy_eV": {"rev-vdW-DF2": 0.02, "r²SCAN+rVV10": -0.12, "optB88-vdW": 0.11, "RPBE": -0.09, "range": "0.23 eV, of values near zero (0.23 eV without RPBE)", "signs": "differ"}, "rates": {"about": "By transition-state theory, at kT/h over the highest in free energy of the top and the two sides, with no tunnelling, diffusion or count of equivalent paths. Where two fragments meet, a constant is per site, and is to be multiplied by both coverages. The adsorbate's atoms vibrate harmonically on a rigid slab, with imaginary modes and those under 50 cm⁻¹ raised to that, which understates the entropy of what is loosely bound.", "°C": [200, 300, 400], "forward": {"rev-vdW-DF2_zero_point_change_to_the_top_eV": -0.06, "rev-vdW-DF2_prefactor_over_the_top_at_300_°C_per_s": "1.2e+14", "log10_rate_constant_per_s": {"rev-vdW-DF2": [4.8, 6.5, 7.7], "r²SCAN+rVV10": [5.2, 6.8, 7.9], "optB88-vdW": [5.2, 6.8, 7.9], "RPBE": [8.6, 9.6, 10.3], "range": [3.8, 3.1, 2.6], "range_without_RPBE": [0.4, 0.3, 0.2]}}, "backward": {"rev-vdW-DF2_zero_point_change_to_the_top_eV": -0.04, "rev-vdW-DF2_prefactor_over_the_top_at_300_°C_per_s": "5.1e+13", "log10_rate_constant_per_s": {"rev-vdW-DF2": [4.5, 6.2, 7.3], "r²SCAN+rVV10": [3.4, 5.2, 6.5], "optB88-vdW": [5.8, 7.2, 8.2], "RPBE": [7.1, 8.3, 9.1], "range": [3.7, 3.1, 2.6], "range_without_RPBE": [2.4, 2.0, 1.7]}}}, "in_rev-vdW-DF2": {"apart": {"Al(N(CH3)2)(dmap)*": "Al to 1 Al and 1 Cu; O to 1 Al; N to 1 Al", "Al(dmap)*": "Al to 4 Al and 1 Cu; O to 1 Al", "N(CH3)2*": "N to 1 Al and 1 Cu"}, "along_the_path": {"before": {"eV_against_the_top_on_the_structures_mesh": -0.65, "parting_Al1–N25_Å": 2.0, "bonded": "Al to 1 Al and 1 Cu; N to 1 Al"}, "top": {"eV_against_the_top_on_the_structures_mesh": 0.0, "parting_Al1–N25_Å": 3.3, "bonded": "Al to 1 Al and 1 Cu; N to 1 Al"}, "after": {"eV_against_the_top_on_the_structures_mesh": -0.31, "parting_Al1–N25_Å": 4.25, "bonded": "Al to 1 Al and 1 Cu; N to 1 Al and 1 Cu"}}, "at_the_top": {"bonds_to_the_slab_Å": {"Al1–Cu(s)": [2.28], "Al1–Al(s)": [2.88], "N25–Al(s)": [1.85]}, "own_bonds_Å": {"C2–C6": 1.52, "Al1–O8": 1.74, "C6–O8": 1.42, "C6–C9": 1.53, "Al1–N12": 2.07, "C9–N12": 1.49, "N12–C13": 1.49, "N12–C17": 1.48, "C21–N25": 1.46, "N25–C26": 1.46}, "bader_charge_e": 0.12, "bader_charges_e": {"Al1": 1.77, "C2": 0.03, "C6": 0.55, "O8": -1.32, "C9": 0.27, "N12": -1.14, "C13": 0.27, "C17": 0.28, "C21": 0.33, "N25": -1.38, "C26": 0.34}, "work_function_eV": {"clean": 4.58, "with_it": 3.5}, "d_band_centre_of_the_bonded_atoms_when_clean_eV": -3.3, "largest_move_of_a_slab_atom_Å": 0.13, "wavenumbers_cm-1": "106i 32 41 53 69 70 81 113 119 137 150 163 197 209 229 234 242 248 262 273 292 299 351 391 436 480 486 488 541 717 812 851 911 930 933 974 997 1042 1062 1066 1078 1084 1109 1112 1135 1161 1169 1224 1226 1255 1292 1317 1346 1357 1387 1391 1406 1409 1413 1420 1425 1429 1431 1439 1441 1446 1448 1453 1460 2836 2852 2854 2877 2896 2922 2923 2926 2949 2964 2965 2983 2992 3006 3013 3033 3038 3059", "structure_Å": "Al1 0.00 0.00 1.82; C2 1.72 -0.41 5.37; H3 1.38 -0.29 6.41; H4 1.82 -1.49 5.15; H5 2.72 0.05 5.27; C6 0.76 0.25 4.40; H7 0.69 1.33 4.65; O8 1.22 0.11 3.06; C9 -0.64 -0.38 4.48; H10 -0.54 -1.48 4.43; H11 -1.17 -0.12 5.41; N12 -1.45 0.04 3.30; C13 -1.94 1.44 3.45; H14 -2.60 1.50 4.33; H15 -1.09 2.13 3.57; H16 -2.50 1.72 2.55; C17 -2.60 -0.86 3.09; H18 -2.25 -1.89 2.93; H19 -3.16 -0.54 2.20; H20 -3.28 -0.83 3.96; C21 1.48 -3.39 2.37; H22 2.21 -2.77 1.83; H23 1.86 -4.43 2.38; H24 1.46 -3.03 3.42; N25 0.15 -3.30 1.77; C26 -0.83 -4.07 2.51; H27 -0.55 -5.14 2.59; H28 -0.94 -3.70 3.55; H29 -1.82 -4.03 2.02; Cu(s) -0.35 -0.36 -0.40; Al(s) -0.36 2.16 -0.05; Al(s) -0.03 -2.73 0.02"}}, "notes": ["Whatever has over nine atoms other than H is in a wider cell than the rest. Each energy is taken against its own cell's clean slab."], "run_times": ["a search for a fragment's poses with the learned potential PET-MAD (125 atoms): 915 s on 16 vCPUs (AMD EPYC).", "a search for a step's saddles with the learned potential PET-MAD (125 atoms): 1,391 s on 16 vCPUs (AMD EPYC).", "rev-vdW-DF2 search for a saddle and its ends in our DFT code, with the learned potential PET-MAD choosing the steps, 2 runs (125 atoms): 518 to 1,970 s each on 16 vCPUs (AMD EPYC, Intel Xeon).", "rev-vdW-DF2 relaxation of a slab in our DFT code (96 atoms): 142 s on 16 vCPUs (Intel Xeon).", "rev-vdW-DF2 single point on a slab in our DFT code, with a search for lower electronic states, 3 runs (96 to 125 atoms): 40 to 200 s each on 16 vCPUs (AMD EPYC, Intel Xeon).", "r²SCAN+rVV10 single point on a slab in our DFT code, with a search for lower electronic states, 2 runs (96 to 125 atoms): 136 to 177 s each on 16 vCPUs (AMD EPYC, Intel Xeon).", "optB88-vdW single point on a slab in our DFT code, with a search for lower electronic states, 2 runs (96 to 125 atoms): 31 to 104 s each on 16 vCPUs (AMD EPYC, Intel Xeon).", "RPBE single point on a slab in our DFT code, with a search for lower electronic states, 2 runs (96 to 125 atoms): 27 to 37 s each on 16 vCPUs (AMD EPYC).", "searches for saddles and their ends with a learned potential, and not DFT (125 atoms): 11 s on one shared H100.", "rev-vdW-DF2 force constants of an adsorbate by finite differences in our DFT code, 5 runs (125 atoms): 722 to 1,889 s each on 16 vCPUs (AMD EPYC, Intel Xeon)."]}